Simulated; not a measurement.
{"formula": "Ca2Ni4GaSi3", "space_group": "P-4m2", "property": "electric field gradients and quadrupole couplings", "method": {"name": "r²SCAN", "program": "our DFT code", "known_error": "In our tests on 74 crystals, 83 quadrupole couplings of various elements lay typically 10% from the measured ones, and within 25% four times in five, though small ones can be far off."}, "notes": ["The gradients are for atoms at rest. Vzz is the tensor's principal value of largest size. A coupling is the size of eQVzz/h, for the isotope's tabulated quadrupole moment Q (Stone, IAEA, INDC(NDS)-0833, 2021). A site's number counts its element's sites in the structure's order."], "caution": "Some of these results are doubtful; see the notes after them.", "structure": {"cell": {"a": 4.002, "c": 9.536}, "sites": [["Ca", "2g", 0, 0.5, 0.2473], ["Ni", "1a", 0, 0, 0], ["Ni", "1b", 0.5, 0.5, 0], ["Ni", "2g", 0, 0.5, 0.6348], ["Ga", "1c", 0.5, 0.5, 0.5], ["Si", "1d", 0, 0, 0.5], ["Si", "2g", 0, 0.5, 0.8785]], "relaxed_in": "r²SCAN", "starting_structure": "a calculated one from the Alexandria database"}, "values": {"sites": {"Ca": {"Vzz_1e21_V_per_m2": 1.07, "asymmetry": 0.16, "isotope": "43Ca", "quadrupole_coupling_size_MHz": 1.06, "highest_NQR_line_MHz": 0.226}, "Ni1": {"Vzz_1e21_V_per_m2": 0.35, "asymmetry": 0.0, "isotope": "61Ni", "quadrupole_coupling_size_MHz": 1.39, "highest_NQR_line_MHz": 0.693}, "Ni2": {"Vzz_1e21_V_per_m2": 0.62, "asymmetry": 0.0, "isotope": "61Ni", "quadrupole_coupling_size_MHz": 2.43, "highest_NQR_line_MHz": 1.22}, "Ni3": {"Vzz_1e21_V_per_m2": 1.6, "asymmetry": 0.38, "isotope": "61Ni", "quadrupole_coupling_size_MHz": 6.25, "highest_NQR_line_MHz": 3.2}, "Ga": {"Vzz_1e21_V_per_m2": -3.43, "asymmetry": 0.0, "Vzz_axis": "along c", "isotope": "69Ga", "quadrupole_coupling_size_MHz": 14.2, "highest_NQR_line_MHz": 7.09}, "Si1": {"Vzz_1e21_V_per_m2": -2.54, "asymmetry": 0.0}, "Si2": {"Vzz_1e21_V_per_m2": -0.25, "asymmetry": 0.65}}}, "ground_state": {"method": "r²SCAN", "program": "our DFT code", "energy_above_hull_meV_per_atom": 30, "magnetic_order": "none"}, "notes_on_the_results": {"notes": ["By Löwdin's projections, Ga's p orbital along the axis of Vzz holds 0.92 electrons, and the two across it 0.75 each on average. These counts move charge from anions to cations, so they compare only between sites with like neighbours, and to about 0.03 electron. In our tests an imbalance of under 0.2 electron followed the gradient poorly.", "The gradient at Ni1, Ni2 and Ni3 is less sure than the known error says. In our repeats of gradients over 0.3 × 10²¹ V/m² that passed our other checks, our DFT code's and VASP's sizes differed by over a quarter at 17 of 48 sites of Ni and 12 of 44 of Ir, against 4% of all others.", "At Ca, Ni1, Ni2, Ni3, Si1 and Si2, a coarser mesh of k-points may change the gradient by up to a quarter, or by 0.04 × 10²¹ V/m² where it is small."]}, "run_times": {"this_property": ["Our DFT code, r²SCAN single point with electric field gradients (10 atoms, 2,400 k-points): 37 s on 16 vCPUs (AMD EPYC).", "Our DFT code, r²SCAN single point with electric field gradients (10 atoms, 1,210 k-points): 66 s on 4 vCPUs (AMD EPYC).", "Our DFT code, r²SCAN single point (10 atoms, 588 k-points): 49 s on 4 vCPUs (AMD EPYC).", "Together these used 18 vCPU-minutes."]}}